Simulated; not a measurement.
{"formula": "AlO(OH)", "space_group": "Pnma", "property": "relaxed structure and ground state", "method": {"name": "vdW-DF2", "program": "VASP 6.6.1", "in_general": "The crystal is relaxed with density functional theory in VASP, a plane-wave PAW code, using vdW-DF2, a nonlocal van der Waals functional, with spin. DFT starts from a learned potential's guess (PET-MAD or PET-OMat) where that lies near the starting structure, and from the starting structure too where the guess goes far. A few collinear magnetic orders are tried wherever a moment survives, and the relaxation keeps the starting symmetry unless such an order lowers it. All this is at 0 K, for perfectly ordered crystals, without zero-point energy, spin–orbit coupling or a Hubbard U. VASP gives the energies, forces and stresses, and our own optimiser moves the atoms and the cell, with the stress corrected for the finite cutoff."}, "structure": {"cell": {"a": 9.639, "b": 2.911, "c": 4.524}, "sites": [["Al", "4c", 0.1471, 0.25, 0.043], ["O", "4c", 0.2992, 0.25, 0.7793], ["O", "4c", 0.4476, 0.25, 0.3057], ["H", "4c", 0.4182, 0.25, 0.0961]], "relaxed_in": "vdW-DF2", "starting_structure": "a measured one from the Crystallography Open Database", "before_relaxation": {"space_group": "Pnma", "cell": {"a": 9.425, "b": 2.845, "c": 4.401}, "sites": [["Al", "4c", 0.1446, 0.25, 0.0448], ["O", "4c", 0.3012, 0.25, 0.7877], ["O", "4c", 0.4465, 0.25, 0.303], ["H", "4c", 0.4124, 0.25, 0.0905]]}}, "values": {"volume_Å3_per_atom": 7.93, "density_g_per_cm3": 3.14, "formation_energy_eV_per_atom": -2.495, "band_gap_eV": 5.07, "least_direct_gap_eV": 5.07, "magnetic_order": "none"}, "measured": ["Measured at an unlisted temperature: a = 9.425 Å, b = 2.845 Å and c = 4.401 Å (Hill, Physics and Chemistry of Minerals, 1979; COD 9005758). The relaxed volume is 7.6% larger. In the measured cell, the relaxed fractional coordinates put every atom within 0.06 Å of its measured place."], "notes_on_the_results": {"notes": ["Relaxed AlO(OH): space group Pnma, 16 atoms in the primitive cell, 7.93 Å³ per atom, 3.14 g/cm³", "Neighbours: Al has 6 O at 1.88 to 2.04 Å [AlO₆ octahedron, angles 76 to 102°]. O1 has 1 H at 1.84 Å on another atom and 3 Al (2 at 1.88 and 1 at 1.89 Å). O2 has 1 H at 0.99 Å and 3 Al (2 at 2.03 and 1 at 2.04 Å). H has 1 O at 0.99 Å, and faces 1 O at 1.84 Å (O–H···O 158°). The shortest Al–Al distance is 2.91 Å.", "Formation energy: −2.495 eV per atom, from fcc Al (space group Fm-3m), O₂ molecules and H₂ molecules.", "Magnetism: no moments survive from a start with parallel spins.", "Band gap (vdW-DF2): 5.07 eV, direct, at Γ."]}, "run_times": {"this_calculation": ["VASP, vdW-DF2 single point, 2 runs (16 atoms): 33 s (160 k-points) and 44 s (32 k-points, spin-polarised, light settings) on 32 vCPUs (Intel Xeon).", "The learned potential PET-OMat, finite-difference Hessian to precondition DFT's relaxation (16 atoms): 9 s on 4 vCPUs (AMD EPYC).", "VASP, vdW-DF2 relaxation (16 atoms, 32 k-points, 5 steps): 75 s on 32 vCPUs (Intel Xeon).", "VASP, vdW-DF2 single point with band energies (16 atoms, 72 k-points, bands at 122 k-points): 51 s on 32 vCPUs (Intel Xeon).", "Together these used 1.8 vCPU-hours."]}}